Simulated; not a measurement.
{"formula": "Hg2Cd3SeS4", "space_group": "I-4m2", "property": "surface energy and band edges", "of": {"face": "(0 0 1)", "terminations": ["half a plane of Hg, with S at 1.47 Å beneath it as cut", "half a plane of Hg, with Se at 1.62 Å beneath it as cut"]}, "method": {"name": "r²SCAN+rVV10 on a slab, with HSE06 for the band edges that are marked so", "program": "dft", "known_error": "In our tests on ten faces, ionisation energies were on average 0.4 eV off in HSE06 and 0.8 in r²SCAN, and up to 1.1 and 1.7 too low (MgO), and seven faces' affinities 0.3 and 0.4 eV off on average, and up to 0.9 and 1.2; the surface energy is untested."}, "notes": ["The cut leaves half of one plane on each side, and a face that ends in a whole plane can have very different values.", "The cut breaks 5.7 Hg–S (2.56 Å) and 5.7 Hg–Se (2.64 Å) bonds per nm², for the two new faces together.", "The slab's two sides differ, so its energy and stress are their means, and any pair of numbers is in the order of the terminations.", "The slab is bare and stoichiometric. A learned potential (PET-OMat) chose its cut and starting positions, from which r²SCAN+rVV10 relaxed it, with its middle held. A reconstruction may have been missed.", "The values leave out spin–orbit coupling."], "caution": "Some of these results are doubtful; see the notes after them.", "values": {"mean_surface_energy_J_per_m2": 0.28, "ionisation_energy_eV": [5.67, 5.49], "electron_affinity_eV": [5.18, 5.01], "ionisation_energy_hse06_eV": [5.94, 5.76], "electron_affinity_hse06_eV": [4.91, 4.72], "mean_tensile_surface_stress_averaged_over_directions_N_per_m": 0.2, "outer_atoms_move_out_from_slab_middle_A": [{"Hg": -1.2}, {"Hg": -1.36}]}, "structure": {"cell": {"a": 4.186, "c": 29.56}, "sites": [["Hg", "4e", 0, 0, 0.1953], ["Cd", "2a", 0, 0, 0], ["Cd", "4e", 0, 0, 0.4029], ["Se", "2c", 0, 0.5, 0.25], ["S", "4f", 0, 0.5, 0.0486], ["S", "4f", 0, 0.5, 0.6455]], "relaxed_in": "r²SCAN+rVV10", "starting_structure": "a calculated one, made by putting other elements into a structure from the Materials Project or the Crystallography Open Database and relaxing it with the learned potential PET-OMat", "slab": {"atoms": 40, "thickness_A": 29.6, "surface_cell": {"a": 5.92, "b": 5.92, "gamma": 90.0}}}, "ground_state": {"method": "r²SCAN+rVV10", "program": "dft", "energy_above_hull_meV_per_atom": 20, "magnetic_order": "none"}, "notes_on_the_results": {"notes": ["Relaxing moves Hg atoms by up to 1.4 Å, so the values are of a face that has rearranged, and may no longer end as it was cut.", "The remaining notes are on the crystal's structure and ground state.", "In r²SCAN+rVV10, a gap as narrow as this crystal's is often half the real one, or less."]}, "run_times": {"this_property": ["The learned potential PET-OMat, first guess at the structure, which DFT may not use (10 atoms): 11 s on 4 vCPUs (AMD EPYC).", "The learned potential PET-OMat, screening and relaxations of candidate slabs, 3 runs (at most 128 atoms): from 44 s (1 face) to 4.6 min (14 faces) on 16 vCPUs, summing to 6.1 min.", "r²SCAN+rVV10 single point, 14 runs: from 16 s (10 atoms, 119 k-points) to 2.2 min (80 atoms, 10 k-points, cell with vacuum) on 16 vCPUs (AMD EPYC), summing to 11 min.", "r²SCAN+rVV10 single point (20 atoms, 9 k-points, cell with vacuum): 22 s on 4 vCPUs (AMD EPYC).", "r²SCAN+rVV10 relaxation in a fixed cell, 6 runs (cell with vacuum): from 16 s (20 atoms, 16 k-points, 4 steps) to 3.8 min (80 atoms, 8 k-points, 5 steps) on 16 vCPUs (AMD EPYC), summing to 11 min.", "r²SCAN+rVV10 single point with band energies, 3 runs (cell with vacuum): from 70 s (40 atoms, 25 k-points, bands at 38 k-points) to 5.0 min (80 atoms, 10 k-points, bands at 13 k-points) on 16 vCPUs (AMD EPYC), summing to 10 min.", "r²SCAN+rVV10 single point with band energies (10 atoms, 81 k-points, bands at 1 k-point): 12 s on 4 vCPUs (AMD EPYC).", "HSE06 single point with band energies (10 atoms, 81 k-points, bands at 1 k-point): 53 s on 16 vCPUs (AMD EPYC).", "HSE06 single point, 2 runs (cell with vacuum): 6.0 min (20 atoms, 9 k-points) and 80 min (50 atoms, 4 k-points) on 16 vCPUs (AMD EPYC).", "HSE06 single point (50 atoms, 3 k-points, cell with vacuum): 48 min on 32 vCPUs (AMD EPYC).", "Together these used 59 vCPU-hours.", "These runs were for 3 cuts of its faces together."]}}